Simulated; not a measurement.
{"film": "Mo3Si", "face": "Mo₃Si(110)", "precursor": "MoCl4", "co_reactants": ["SiH3N(CH3)2"], "about": "A calculated cycle of thermal atomic layer deposition (ALD), in growth on one face of the film itself, so it says nothing of nucleation on another material. Its values are calculated, and use a measurement only where they say so. The precursor and the process may never have been tried, and volatility wasn't calculated. * marks an adsorbed species, (g) a gas and (s) a solid. Formulas show which atoms are joined, and no multiple bonds.", "caveat": "In rev-vdW-DF2's tests of this slab with Cl, CO and an adatom, a finer k-mesh than the energies' moved an energy of adsorption by up to 0.008 eV (0.5%), a wider cell (where the site was the same) by 0.005 eV (0.3%), and more held layers by 0.05 eV (3.1%), where the percentages are of those energies' mean size.", "series": ["Thermal ALD on Mo₃Si(110) with SiH3N(CH3)2, in which the metal's precursor changes", "Thermal ALD on Mo₃Si(110) from MoCl4, in which the co-reactant changes", "Thermal ALD from MoCl4 and SiH3N(CH3)2, in which the film or its face changes"], "conditions": "MoCl4 at 10 Pa for 2 s, then SiH3N(CH3)2 at 100 Pa for 10 s, each followed by 5 s in vacuum. Single MoCl4 units are in equilibrium with larger molecules, which are taken to land as such units with no barrier.", "method": {"slab": "The slab was cut from the crystal at rev-vdW-DF2's lattice (a = 4.891 Å), and is 6.7 Å thick, with its lowest 44% of atoms held and Si outermost. In rev-vdW-DF2 it had the lowest surface energy of 15 endings of 5 low-index faces that aren't polar, each in its smallest cell, at chemical potentials midway between those of the film's equilibria with its two neighbouring solids.", "dft": "Plane-wave PAW DFT in our DFT code. Each adsorbed fragment and each step was calculated alone on a slab about 11 to 14 Å wide. Learned potentials proposed poses and paths, and rev-vdW-DF2 gave the structures and the adsorbates' harmonic vibrations. r²SCAN+rVV10, optB88-vdW and RPBE are single points on those. optB88-vdW is close kin to rev-vdW-DF2, so their agreement shows little. RPBE has no dispersion, and can leave a molecule unbound on those structures, which acts as a false barrier to its landing, so its kinetics means little for bulky precursors.", "network": "The steps were listed by rule: the loss of each ligand, the scissions of small fragments, chosen transfers of H and of ligands, and the ways to volatile products. A step outside that list may be faster. A metal complex or silane that any of our cycles doses is taken only in the pose in which it lands, even where a step makes it on the face. Some have a form that is lower by 0.2 to about 2 eV, so such a step can be far too slow. A larger ligand breaks down only by the one or two routes that a rough search with the learned potential PET-MAD found easiest, and takes H in one order. That choice matters: for one Ru precursor, adding other cycles' carbon fragments cut the growth 7 to 600 times, and the precursor's own deposition thousands of times.", "rates": "Harmonic transition-state theory, on the adsorbates' own modes less a saddle's lowest, with those under 50 cm⁻¹ raised to that, and ideal gases with their full entropy. There's no tunnelling, and equivalent paths count once. Diffusion and a molecule's landing in its adsorbed state are assumed to have no barrier. An atom joins or leaves a solid, with no barrier, as a bare adatom. On a flat face a lone one usually lies well above the solid, so the last ligand may leave more easily at a real step or island. A metal atom can also do so with one of the face's O, as at a kink, and in a further run with one halogen. Either can give etching, which may or may not be real. Where DFT's layers of a compound film's own elements, or of Al or Zn, gather into islands, atoms also pass straight between those and the solids, which can speed etching as well as growth, though a step's values are a lone adatom's. Other atoms first have to leave theirs.", "simulation": "Our own mean-field rate equations, with 15 sites a nm² and nothing fitted to measurements, ran from the clean face for up to 100 cycles. Residues can go on building up for thousands, so even a growth that isn't marked as still changing may later fall, or stop. By-products never return, one with a metal, Si or B but no C or H leaves no faster than its vapour pressure in that functional allows (where it isn't also a reactant, and the calculated solids and 100 Pa of O2 can make it up; RPBE's is often many powers of ten above the others', and can give false etching), and the face keeps its structure. In a cycle, residues stay on top and block the face, and a solid that their chemical potentials favour is only noted. The precursor was also run by itself, on the steps that all its cycles on this face share, and once more with its metal's carbides, nitrides, oxides and phosphides free to grow and one atomic layer of the film within reach. Any carbon of its own can also become graphite, with no barrier, in a third such run, and in no other. In those three its own O, and its N except on a nitride, are crowded as its other fragments are. No other solid has a surface of its own, so the model can miss the growth of an oxide that ends a real window. The cycles ended sooner only where they repeated exactly, or were very slow to integrate. Any others are marked as still changing if their deposit varied by over 5% plus 0.005 atoms a nm² in the last 30, unless they swing. A swing's mean can depend on the time steps. The metal and each calculated compound of the film's two elements can grow, with no barrier to nucleation or to mixing, though a bare metal atom reaches a compound only through its pure solid, and one atomic layer of the earlier film can react in each cycle, or in the whole of a reactant's run by itself. Many windows rest on that depth. Si or B that nothing takes up stays adsorbed, so its dose limits itself by assumption. Bare foreign adatoms that are under 1e-20 a site name no solid, unless the face also holds islands of them, or bare carbon chains.", "crowding": "A fragment's binding weakens as in DFT's layers of it, or of one with the same two or more atoms other than H, and steeply beyond the densest, which a small cell can make too sharp for a large ligand. Any other, and NH3, is raised by the layer's spreading pressure times its van der Waals footprint, and if it's volatile by at most its binding. Any attraction in DFT's layers is left out, unless single atoms gather into islands. A gas with a calculated vapour pressure counts as volatile above 1e-4 Pa, a sharp switch that can itself start or stop the growth. Only this cycle's own layers lend their curves, so another cycle on this face may crowd the same fragment differently. A molecule that may lie on top of the layer takes almost no room, so one that evaporates slowly can pile up past a layer. A metal complex's saddle is raised as its reactants are, and any other by the mean of its two sides. There are no hydrogen bonds between unlike species, so NH3 and H2O are hindered too much. In 5678 of our rev-vdW-DF2 calculations of a fragment or a saddle in a layer of another, made after this rule was chosen, the mean rise was 0.52 eV, and 0.80 eV by this rule, whose mean error was 0.50 eV (77% of the rises' mean size). 40% of those layers were of O, CO, Cl or F, and 75% on pure metals. A full layer can jam, since a step's products need their whole size in it, which can give a false lack of growth. Growth can be very sensitive to those sizes: making one residue 7% smaller cut one cycle's a hundredfold, and giving fragments that differ only in H their own sizes, in place of one, moved some onsets by over 200 K, in several functionals alike. The model also assumes that H crowds only H, that bare metal atoms crowd only each other, that a co-reactant's own O, N, halogen, Si, B, Al or Zn species crowd only each other (but for O beside a halide or oxide precursor), and that all the rest crowd each other. In DFT's layers those groups do crowd each other. The assumption stands in for a real layer's defects and for reactions on top of it, so the groups' amounts can add up to more than a real face holds. One further run has a single group. Where a layer was calculated in two cells, and its lone fragment binds more strongly in the wider one than in the narrower, that gain is left out, as is any smaller repulsion."}, "checks_against_measurements": ["This model missed our pass mark against published processes (70% of each outcome right, and temperatures within 50 K, better than guessing their median and 75% in order). So did an earlier version, whose cases guided its changes. It ran at its own doses, on flat faces, and is fitted to no case, but wasn't built blind to any. Growth counted, self-limited or not, at any temperature that the paper tried, unless one foreign solid stayed favoured. The figures are rev-vdW-DF2's. Its new cases are too few for a pass. Of 6 processes that grew the metal, it grew it in 3, but all of those are just old cases with one more dose. In 6 that grew an oxide or a nitride, it grew no metal, but nothing else either. For 7 precursors, its temperatures of decomposition were a mean 219 K from the published ones (42% of the absolute temperature; +162 K with its sign), or 120 K (23%; +40 K) if their carbon can become graphite, against 85 K for guessing their median. Many of the published ones are only upper bounds, and one is disputed. On the old cases, which are no test of the changes, it grew the metal in 19 of the 24 that did (RPBE in 4, and rev-vdW-DF2 in 2 if every adsorbate crowds every other), and wrongly in 3 of the 11 that didn't. It was off by 78 K (16%; +58 K) in 18 lowest reported temperatures of growth, against 47 K for guessing, and by 267 K (50%; +255 K) in 8 of decomposition, or 126 K (24%; +37 K) with graphite, against 86 K. Temperatures outside 50 to 650 °C count as those ends, and without graphite 9 of the 15 precursors didn't decompose below 650 °C. Most of the processes that grew the metal burn the ligands of Ru, Rh or Ir, and none confirms the model's growth from a chloride, or of a silicide or an aluminide.", "Against the tabulated enthalpies of 26 whole reactions of 12 precursors (halides, carbonyls and RuO₄), for each molecule of precursor, the mean absolute error was 1.57 eV (47% of the mean size) in rev-vdW-DF2, 1.59 (47%) in r²SCAN+rVV10, 1.94 (57%) in optB88-vdW and 1.76 (52%) in RPBE. Every one was too far uphill in every method, so the methods' spread doesn't show this error. VASP repeated three of them in all but RPBE, and was a further 0.05 to 0.36 eV uphill (2% to 13% of the error). In rev-vdW-DF2, 93 differences between them of over 0.3 eV (5.1 on average) were 15% off, and 95% had the right sign. So rev-vdW-DF2 missed our pass mark (0.5 eV and 15%). For 3 that burn two precursors' ligands, the mean absolute error was 5.53 eV (8.9% of the mean size) in rev-vdW-DF2, 4.46 (7.1%) in r²SCAN+rVV10, 5.67 (9.1%) in optB88-vdW and 4.88 (7.8%) in RPBE. So rev-vdW-DF2 missed our pass mark (the same).", "Against 15 barriers of small molecules on Ru, Rh, Ir and NiAl, derived from measurements (three are those of functionals that match molecular beams, one of them RPBE), the mean absolute error was 0.41 eV (46% of the mean size) in rev-vdW-DF2, 0.50 (55%) in r²SCAN+rVV10, 0.35 (39%) in optB88-vdW and 0.16 (18%) in RPBE. On average rev-vdW-DF2 put the 7 from the gas 0.56 eV (77%) too low, the 5 splittings on the surface 0.29 eV (31%) too low and the 3 recombinations 0.28 eV (22%) too high. In rev-vdW-DF2, 29 differences between them of over 0.2 eV (0.87 on average) were 58% off, and 86% had the right sign. So rev-vdW-DF2 missed our pass mark (0.2 eV and 25%, with differences under 50% off and 85% right in sign). RPBE met it. Trends between faces are barely tested. No measured case had a halogen, a precursor or a large ligand, or was on Mo or a silicide.", "Against 9 binding energies of H, O and small molecules on Ru, Rh and Ir, derived from measurements, the mean absolute error was 0.33 eV (29% of the mean size) in rev-vdW-DF2, 0.49 (43%) in r²SCAN+rVV10, 0.33 (29%) in optB88-vdW and 0.29 (25%) in RPBE. In rev-vdW-DF2, all of them were too strong. RPBE's error is mostly that of NH₃ and two alkanes, which it binds too weakly or not at all. In rev-vdW-DF2, 7 differences between them of over 0.2 eV (0.61 on average) were 25% off, and 100% had the right sign. So rev-vdW-DF2 missed our pass mark (0.2 eV and 25%, with differences under 50% off and 85% right in sign). Trends between faces are barely tested. No measured case had a halogen, a precursor or a large ligand, or was on Mo or a compound."], "this_network": {"fragments": 69, "steps": {"with a saddle": 109, "with no saddle on their lowest proposed path": 1, "with an estimated top": 1, "dropped, since a fragment of theirs falls apart by itself": 1}, "layers": 17}, "how_steps_are_given": "Each functional's list is the reaction energy and the barrier (electronic, in eV), and log10 of the rate constant per second at 200, 300 and 400 °C. All are for the bare face, and count from reactants that lie apart, so crowding changes them. A rate is the constant times each reactant's coverage, and a landing's is for one site at its dose's pressure. The bonds and the prefactor are rev-vdW-DF2's, and the prefactor goes with the electronic barrier at 300 °C. The lists of fastest steps rank only scissions, chosen transfers and desorption, and not additions or most other reverse steps, which may be faster.", "cycle": {"simulation": "rev-vdW-DF2's at 275 °C", "outcome": "self-limited growth, off the film's composition, with solid C favoured; a dose converts or removes nearly all of the main solid within reach, so the amounts may depend on that assumed depth", "its last cycle's balance for each Mo atom, to two figures, without traces but with side reactions, which an endless supply of gas can make huge": "MoCl4(g) + 3.1 SiH3N(CH3)2(g) → MoSi2(s) + 0.86 SiCl4(g) + 2.9 CH3NCH2(g) + 0.27 SiCl2(g) + 0.11 C2H2(g) + 0.24 HCN(g) + 6.6 H2(g)", "route": "One closed route along that cycle's net flows, for one unit of MoSi2. Others run beside it, so its net reaction needn't be the balance.", "net": {"reaction": "MoCl4(g) + 3 SiH3N(CH3)2(g) → MoSi2(s) + SiCl4(g) + 3 CH3NCH2(g) + 6 H2(g)", "electronic energy, and free energy at 200, 300 and 400 °C with each gas at 1 bar, in eV": {"rev-vdW-DF2": [-0.04, -3.88, -4.53, -5.2], "r²SCAN+rVV10": [0.58, -3.26, -3.91, -4.58], "optB88-vdW": [0.58, -3.25, -3.91, -4.57], "RPBE": [0.11, -3.72, -4.38, -5.04]}, "agreement": "The functionals agree on the sign at 300 °C, where they differ by up to 0.62 eV, or 15% of its mean size.", "by_other_methods": {"about": "Enthalpy at 298 K, partly from measurement. The gases and the solid's free atoms are in each method, in Gaussians, with rev-vdW-DF2's vibrations. The atoms condense by their elements' measured enthalpies of sublimation (CRC Handbook, 2000), and a compound forms from its elements in rev-vdW-DF2. It has no spin–orbit coupling, whose lowering of a heavy atom would put deposition further downhill. No rate or simulation uses it. Against the tabulated enthalpies of 12 reductions of gaseous halides and oxides by H₂, the mean absolute error was 0.46 eV (20% of the mean size) in ωB97M-V, 0.55 (23%) in ωB97M(2) and 0.35 (15%) in CCSD(T). So ωB97M-V missed our pass mark (0.5 eV and 15%). On the 26 reactions by which the slabs' methods were checked, the mean absolute error was 0.72 eV (21% of the mean size) in ωB97M-V, 0.85 (25%) in ωB97M(2) and 0.32 (9.4%) in CCSD(T). On the 3 that burn ligands, the mean absolute error was 1.68 eV (2.7% of the mean size) in ωB97M-V, 1.68 (2.7%) in ωB97M(2) and 0.32 (2.1%) in CCSD(T) (on the 1 that gave a value). No scored case had Rh or Ir.", "enthalpy_at_25_°C_eV": {"CCSD(T)": -1.66, "ωB97M-V": -1.24, "ωB97M(2)": -1.04}}}, "doses": [{"dose": "MoCl4", "sum": "MoCl4(g) + Si* → Mo(s) + SiCl4(g)", "steps": [{"step": "MoCl4(g) → MoCl4*", "rev-vdW-DF2": [-3.28, 0.0, 3.7, 3.7, 3.6], "r²SCAN+rVV10": [-2.98, 0.0, 3.7, 3.7, 3.6], "optB88-vdW": [-3.21, 0.0, 3.7, 3.7, 3.6], "RPBE": [-1.45, 0.0, 3.7, 3.7, 3.6]}, {"step": "MoCl4* → MoCl3* + Cl*, with no saddle by assumption", "note": "Many starts of MoCl4* fell apart as they relaxed on the learned potential PET-MAD, so the simulation lets it split and rejoin with no saddle, beside any path that has one. DFT didn't test that.", "reaction_energy_eV": {"rev-vdW-DF2": -0.46, "r²SCAN+rVV10": -0.47, "optB88-vdW": -0.4, "RPBE": -0.43}}, {"step": "MoCl3* → MoCl2* + Cl*", "note": "Its lowest proposed path had no saddle. Any further barrier is the height of a pose on that path over the lowest one.", "rev-vdW-DF2": [0.0, 0.2, 11.2, 11.7, 12.0], "r²SCAN+rVV10": [-0.02, 0.22, 11.0, 11.5, 11.9], "optB88-vdW": [0.01, 0.2, 11.2, 11.7, 12.0], "RPBE": [-0.05, 0.2, 11.2, 11.6, 12.0], "log10_prefactor": 13.4}, {"step": "MoCl2* → MoCl* + Cl*", "rev-vdW-DF2": [0.21, 0.35, 9.5, 10.2, 10.6], "r²SCAN+rVV10": [0.24, 0.43, 8.7, 9.4, 10.0], "optB88-vdW": [0.21, 0.33, 9.7, 10.3, 10.8], "RPBE": [-0.05, 0.15, 11.7, 11.9, 12.1], "bonds_at_the_saddle": "Mo–Cl 4.00 Å", "log10_prefactor": 13.2}, {"step": "MoCl* → Mo* + Cl*", "rev-vdW-DF2": [0.91, 0.98, 1.8, 3.6, 4.9], "r²SCAN+rVV10": [1.0, 1.1, 0.5, 2.6, 4.0], "optB88-vdW": [0.93, 0.98, 1.8, 3.6, 4.9], "RPBE": [1.07, 1.15, 0.0, 2.1, 3.6], "bonds_at_the_saddle": "Mo–Cl 4.04 Å", "log10_prefactor": 12.3}, {"step": "Cl* + Si* → SiCl*", "rev-vdW-DF2": [0.14, 0.37, 8.5, 9.2, 9.6], "r²SCAN+rVV10": [0.07, 0.43, 7.8, 8.7, 9.2], "optB88-vdW": [0.07, 0.35, 8.7, 9.4, 9.8], "RPBE": [-0.12, 0.26, 9.6, 10.1, 10.5], "bonds_at_the_saddle": "Si–Cl 2.30 Å", "log10_prefactor": 12.5}, {"step": "SiCl* + Cl* → SiCl2*", "rev-vdW-DF2": [-0.01, 0.41, 8.0, 8.8, 9.3], "r²SCAN+rVV10": [0.02, 0.48, 7.3, 8.2, 8.8], "optB88-vdW": [-0.05, 0.39, 8.2, 9.0, 9.5], "RPBE": [0.03, 0.33, 8.8, 9.5, 9.9], "bonds_at_the_saddle": "Cl–Si 2.25 Å", "log10_prefactor": 12.4}, {"step": "SiCl2* + Cl* → SiCl3*", "rev-vdW-DF2": [-0.09, 0.25, 10.3, 10.8, 11.1], "r²SCAN+rVV10": [-0.09, 0.33, 9.4, 10.0, 10.5], "optB88-vdW": [-0.14, 0.22, 10.6, 11.0, 11.3], "RPBE": [-0.15, 0.29, 9.8, 10.4, 10.8], "bonds_at_the_saddle": "Si–Cl 3.01 Å", "log10_prefactor": 12.9}, {"step": "SiCl3* + Cl* → SiCl4*", "note": "Its top is the highest of several saddles.", "rev-vdW-DF2": [1.21, 1.47, -3.3, -0.5, 1.4], "r²SCAN+rVV10": [1.04, 1.39, -2.5, 0.1, 2.0], "optB88-vdW": [1.14, 1.47, -3.3, -0.5, 1.4], "RPBE": [0.78, 1.41, -2.6, 0.0, 1.9], "bonds_at_the_saddle": "Si–Cl 2.14 Å", "log10_prefactor": 12.4}, {"step": "SiCl4* → SiCl4(g)", "rev-vdW-DF2": [0.43, 0.43, 11.7, 12.3, 12.7], "r²SCAN+rVV10": [0.47, 0.47, 11.3, 11.9, 12.4], "optB88-vdW": [0.54, 0.54, 10.6, 11.3, 11.9], "RPBE": [-0.3, 0.0, 13.0, 13.1, 13.1], "log10_prefactor": 16.1}, {"step": "Mo* → Mo(s)", "reaction_energy_eV": {"rev-vdW-DF2": -1.19, "r²SCAN+rVV10": -1.27, "optB88-vdW": -1.19, "RPBE": -1.09}}]}, {"dose": "SiH3N(CH3)2", "sum": "Mo(s) + 3 SiH3N(CH3)2(g) → MoSi2(s) + 3 CH3NCH2(g) + 6 H2(g) + Si*", "steps": [{"step": "SiH3N(CH3)2(g) → SiH3N(CH3)2*", "times": "3", "rev-vdW-DF2": [-2.26, 0.0, 5.0, 4.9, 4.9], "r²SCAN+rVV10": [-2.46, 0.0, 5.0, 4.9, 4.9], "optB88-vdW": [-2.1, 0.0, 5.0, 4.9, 4.9], "RPBE": [-1.1, 0.0, 5.0, 4.9, 4.9]}, {"step": "SiH3N(CH3)2* → SiH2N(CH3)2* + H*", "times": "3", "rev-vdW-DF2": [0.24, 0.24, 10.7, 11.2, 11.5], "r²SCAN+rVV10": [0.29, 0.29, 10.2, 10.8, 11.2], "optB88-vdW": [0.26, 0.26, 10.5, 11.0, 11.4], "RPBE": [0.28, 0.28, 10.3, 10.9, 11.3], "bonds_at_the_saddle": "Si–H 2.33 Å", "log10_prefactor": 13.3}, {"step": "SiH2N(CH3)2* → SiHN(CH3)2* + H*", "times": "3", "rev-vdW-DF2": [0.35, 0.35, 9.4, 10.1, 10.6], "r²SCAN+rVV10": [0.38, 0.38, 9.0, 9.8, 10.3], "optB88-vdW": [0.36, 0.36, 9.2, 10.0, 10.5], "RPBE": [0.46, 0.46, 8.2, 9.1, 9.7], "bonds_at_the_saddle": "Si–H 2.53 Å", "log10_prefactor": 13.1}, {"step": "SiHN(CH3)2* → SiN(CH3)2* + H*", "times": "3", "rev-vdW-DF2": [0.27, 0.28, 10.6, 11.1, 11.5], "r²SCAN+rVV10": [0.28, 0.28, 10.5, 11.0, 11.4], "optB88-vdW": [0.44, 0.44, 8.8, 9.6, 10.2], "RPBE": [0.31, 0.31, 10.1, 10.8, 11.2], "bonds_at_the_saddle": "Si–H 2.46 Å", "log10_prefactor": 13.6}, {"step": "SiN(CH3)2* → N(CH3)2* + Si*", "times": "3", "rev-vdW-DF2": [-0.09, 0.21, 11.5, 11.9, 12.1], "r²SCAN+rVV10": [-0.09, 0.24, 11.2, 11.6, 11.9], "optB88-vdW": [-0.08, 0.2, 11.6, 12.0, 12.2], "RPBE": [-0.01, 0.14, 12.3, 12.5, 12.7], "bonds_at_the_saddle": "N–Si 2.77 Å", "log10_prefactor": 13.8}, {"step": "N(CH3)2* → CH3NCH2* + H*", "times": "3", "rev-vdW-DF2": [0.37, 0.94, 4.1, 5.6, 6.6], "r²SCAN+rVV10": [0.41, 1.01, 3.3, 5.0, 6.1], "optB88-vdW": [0.44, 1.02, 3.2, 4.9, 6.1], "RPBE": [0.55, 1.06, 2.8, 4.6, 5.8], "bonds_at_the_saddle": "C–H 1.56 Å", "log10_prefactor": 13.9}, {"step": "CH3NCH2* → CH3NCH2(g)", "times": "3", "rev-vdW-DF2": [1.68, 1.68, 1.1, 4.0, 6.1], "r²SCAN+rVV10": [1.74, 1.74, 0.4, 3.5, 5.6], "optB88-vdW": [1.66, 1.66, 1.2, 4.1, 6.2], "RPBE": [0.68, 0.68, 11.7, 12.8, 13.1], "log10_prefactor": 18.8}, {"step": "5/3 Mo(s) + Si* → 1/3 Mo5Si3(s)", "times": "3/5", "reaction_energy_eV": {"rev-vdW-DF2": -0.64, "r²SCAN+rVV10": -0.76, "optB88-vdW": -0.61, "RPBE": -0.73}}, {"step": "1/7 Mo5Si3(s) + Si* → 5/7 MoSi2(s)", "times": "7/5", "reaction_energy_eV": {"rev-vdW-DF2": -0.2, "r²SCAN+rVV10": -0.25, "optB88-vdW": -0.17, "RPBE": -0.26}}, {"step": "2 H* → H2*", "times": "6", "rev-vdW-DF2": [-0.2, 0.04, 13.0, 13.1, 13.1], "r²SCAN+rVV10": [-0.16, 0.1, 13.0, 13.1, 13.1], "optB88-vdW": [-0.27, 0.0, 13.0, 13.1, 13.1], "RPBE": [-0.3, 0.0, 13.0, 13.1, 13.1], "bonds_at_the_saddle": "H–H 1.39 Å", "log10_prefactor": 13.4}, {"step": "H2* → H2(g)", "times": "6", "rev-vdW-DF2": [0.38, 0.38, 11.6, 12.2, 12.5], "r²SCAN+rVV10": [0.45, 0.45, 10.9, 11.5, 12.0], "optB88-vdW": [0.32, 0.32, 12.2, 12.6, 12.9], "RPBE": [0.16, 0.16, 13.0, 13.1, 13.1], "log10_prefactor": 15.5}]}]}, "competing_reactions": {"fastest_steps_of_each_reactant_and_ligand": {"MoCl4*": [{"step": "MoCl4* → MoCl3* + Cl*, with no saddle by assumption", "values": "as above"}, {"step": "MoCl4* → MoCl3* + Cl*", "rev-vdW-DF2": [-0.46, 0.12, 11.7, 11.9, 12.1], "r²SCAN+rVV10": [-0.47, 0.12, 11.7, 11.9, 12.1], "optB88-vdW": [-0.4, 0.17, 11.1, 11.4, 11.7], "RPBE": [-0.43, 0.19, 10.9, 11.3, 11.5], "bonds_at_the_saddle": "Mo–Cl 2.88 Å", "log10_prefactor": 13.0}, {"step": "MoCl4* + Si* → MoCl3* + SiCl*", "rev-vdW-DF2": [-0.32, 0.56, 7.0, 8.1, 8.8], "r²SCAN+rVV10": [-0.39, 0.62, 6.4, 7.6, 8.4], "optB88-vdW": [-0.33, 0.57, 6.9, 8.0, 8.7], "RPBE": [-0.55, 0.41, 8.6, 9.4, 9.9], "bonds_at_the_saddle": "Mo–Cl 3.43 Å, Cl–Si 2.50 Å", "log10_prefactor": 13.0}, {"step": "MoCl4* → MoCl4(g)", "rev-vdW-DF2": [3.28, 3.28, -15.5, -9.6, -5.4], "r²SCAN+rVV10": [2.98, 2.98, -12.2, -6.9, -3.2], "optB88-vdW": [3.21, 3.21, -14.7, -9.0, -4.9], "RPBE": [1.45, 1.45, 4.1, 6.5, 8.3], "log10_prefactor": 19.3}], "SiH3N(CH3)2*": [{"step": "SiH3N(CH3)2* → SiH2N(CH3)2* + H*", "values": "as above"}, {"step": "SiH3N(CH3)2* → N(CH3)2* + SiH3*", "rev-vdW-DF2": [0.44, 1.54, -1.8, 1.0, 2.9], "r²SCAN+rVV10": [0.49, 1.66, -3.1, -0.1, 2.0], "optB88-vdW": [0.46, 1.52, -1.7, 1.1, 3.0], "RPBE": [0.46, 1.6, -2.4, 0.4, 2.5], "bonds_at_the_saddle": "N–Si 3.22 Å", "log10_prefactor": 14.5}, {"step": "SiH3N(CH3)2* → SiH3N(CH3)2(g)", "rev-vdW-DF2": [2.26, 2.26, -4.4, -0.3, 2.5], "r²SCAN+rVV10": [2.46, 2.46, -6.5, -2.0, 1.1], "optB88-vdW": [2.1, 2.1, -2.6, 1.1, 3.8], "RPBE": [1.1, 1.1, 7.9, 9.9, 11.2], "log10_prefactor": 19.6}]}, "the_precursor_alone": {"about": "One dose and purge of the precursor on the clean face at 400 °C, in rev-vdW-DF2's simulation.", "gases_given_off_less_taken_up_per_nm2": {"MoCl4(g)": -5.7, "SiCl4(g)": 3.8, "MoCl3(g)": 0.025}, "left_on_each_nm2": {"Cl*": 5.3, "MoCl3*": 0.68, "MoCl2*": 0.18}, "one_of_its_routes": "MoCl4(g) → Mo(s) + 4 Cl*", "steps": [{"step": "MoCl4(g) → MoCl4*", "values": "as above"}, {"step": "MoCl4* → MoCl3* + Cl*, with no saddle by assumption", "values": "as above"}, {"step": "MoCl3* → MoCl2* + Cl*", "values": "as above"}, {"step": "MoCl2* → MoCl* + Cl*", "values": "as above"}, {"step": "MoCl* → Mo* + Cl*", "values": "as above"}, {"step": "Mo* → Mo(s)", "values": "as above"}]}, "by_thermodynamics": {"about": "Each reactant's most favourable overall reaction by itself or with the film, whatever its rate, among the calculated solids and this network's gases, by rev-vdW-DF2's free energy at 300 °C.", "MoCl4": {"reaction": "1/5 Mo3Si(s) + MoCl4(g) → 8/5 MoCl2(s) + 1/5 SiCl4(g)", "electronic energy, and free energy at 200, 300 and 400 °C with each gas at 1 bar, in eV": {"rev-vdW-DF2": [-2.3, -1.29, -1.09, -0.89], "r²SCAN+rVV10": [-2.2, -1.19, -0.99, -0.8], "optB88-vdW": [-2.41, -1.4, -1.2, -1.01], "RPBE": [-1.04, -0.03, 0.17, 0.37]}, "agreement": "The functionals disagree on the sign at 300 °C, where they differ by up to 1.37 eV, or 159% of its mean size."}, "SiH3N(CH3)2": {"reaction": "53/16 Mo3Si(s) + SiH3N(CH3)2(g) → 19/16 Mo5Si3(s) + 1/4 Si3N4(s) + 2 Mo2C(s) + 9/2 H2(g)", "electronic energy, and free energy at 200, 300 and 400 °C with each gas at 1 bar, in eV": {"rev-vdW-DF2": [-1.66, -4.09, -4.44, -4.81], "r²SCAN+rVV10": [-1.33, -3.76, -4.12, -4.48], "optB88-vdW": [-1.66, -4.09, -4.44, -4.81], "RPBE": [-0.62, -3.06, -3.41, -3.78]}, "agreement": "The functionals agree on the sign at 300 °C, where they differ by up to 1.03 eV, or 25% of its mean size."}}, "decomposition_in_the_gas": {"method": "Single points in Gaussian bases in our DFT code, on PBE0-D3(BJ) structures, for the single steps that a search with the learned potential OrbMol-v2 found likeliest. Saddles have transition-state theory's rates, and bonds that break without one a ceiling, from rejoining at every collision. The rates are for 10 Pa of the vapour in 100 Pa of N2, and are forward ones alone, so less is lost where the products rejoin. Surfaces, chains and routes of several steps aren't counted, and can be far faster. Against 5 measured rates of silanes' and aluminium alkyls' eliminations at high pressure, the rates were off by a mean factor of 18.1 in ωB97M-V, 19.8 in PBE0-D3(BJ) and 86.0 in r²SCAN-D4. As free-energy barriers, in ωB97M-V, 8 differences between them of over 0.2 eV (0.68 on average) were 29% off, and 100% had the right sign. So ωB97M-V missed our pass mark (tenfold, with differences under 50% off and 85% right in sign). No transition metal's rate was checked, nor the slowing at low pressure. These rates aren't in the simulation.", "MoCl4": {"fastest_at_400_°C": "MoCl4 → MoCl3 + Cl", "log10 of a ceiling on the calculated channels' forward rate per second at 200, 300 and 400 °C": {"ωB97M-V": [-19.1, -13.3, -9.4], "PBE0-D3(BJ)": [-20.2, -14.2, -10.2], "r²SCAN-D4": [-22.6, -16.1, -11.7], "ωB97M(2)": [-20.0, -14.1, -10.0], "CCSD(T)": [-18.8, -13.1, -9.2]}}, "SiH3N(CH3)2": {"fastest_at_400_°C": "SiH3N(CH3)2 → SiHN(CH3)2 + H2", "log10 of the calculated channels' forward rate per second at 200, 300 and 400 °C": {"ωB97M-V": [-14.8, -9.8, -6.3], "PBE0-D3(BJ)": [-13.4, -8.7, -5.3], "r²SCAN-D4": [-12.9, -8.3, -4.9], "ωB97M(2)": [-15.8, -10.6, -7.0], "CCSD(T)": [-15.0, -10.0, -6.5]}}}}, "simulated_growth": {"about": "Simulated every 25 °C. Growth is the metal's atoms a nm² in the last cycle, and counts from 0.15. It's unlimited, as in chemical vapour deposition, if it's over 30 or if a dose of the precursor by itself still deposits over a quarter as much after 200 to 1,900 s of it, on the shared steps, which lack any traps or routes that this cycle's add. That deposit may then still be changing, by tenfold or more. What one reactant deposits otherwise is named at about that share, and etching is a net loss of the metal. Such rates assume an endless supply of gas. Self-limited growth needn't be saturated, since the cycle may clear the residues that stop a reactant by itself. A window is where growth is self-limited, the metal's share of the deposit is within 9 at.% of the film's, the precursor doesn't go on depositing with its residues, and no foreign solid is named. One is named only if it's favoured at the end of every dose (in unlimited growth, of the precursor's), among the elements and the incomplete set of compounds, nearly all binary, that were calculated. The face also has to hold over one atom a nm² of each of its foreign elements, even if only in whole ligands, so a solid may be favoured within a window too. Of several, the one that gains most for each of its atoms is named, though another may be more stable. Where the cycles swing, and no solid passes that test in all of them, one that passes it in over half of them is named. All four functionals put every checked deposition from a halide, a carbonyl or RuO4 too far uphill, by about half of its enthalpy's mean size, so a lack of growth, or etching, may be false even where they agree.", "doubt": "In rev-vdW-DF2 at 225 to 400 °C a dose converts or removes nearly all of the main solid in the one layer within reach, so with a deeper reach it might go on.", "rev-vdW-DF2": {"outcomes": {"50 °C": "no growth of Mo3Si", "75 °C": "self-limited growth, off the film's composition, with solid SiC favoured", "100 to 125 °C": "no growth of Mo3Si, with solid C favoured", "150 to 200 °C": "self-limited growth, off the film's composition, with solid C favoured", "225 to 650 °C": "self-limited growth, off the film's composition, with solid C favoured; a dose converts or removes nearly all of the main solid within reach, so the amounts may depend on that assumed depth"}, "°C": [100, 150, 200, 250, 300, 350, 400], "Mo in a cycle": [0.06, 0.23, 12, 18, 23, 22, 21], "Si in a cycle": [0.12, 0.46, 23, 37, 46, 44, 41], "Mo from the precursor alone": [0.014, 0.011, 0.019, 0, 0, 0, -0.0062], "earlier_cycles_that_did_grow_where_the_last_doesn't,_if_ten_or_more": {"100 °C": 38, "125 °C": 10}, "at_50_°C_where_the_cycles_give_no_growth": {"left_on_each_nm2": {"Si*": 16, "MoCl*": 5.0, "MoCl2*": 0.14}, "most_limiting_step": "MoCl* → Mo* + Cl*, in the dose and purge of SiH3N(CH3)2. Its barrier on the bare face is 0.98 eV. Made ten times faster both ways, it raises the growth a few cycles later from 0.11 to 0.91, the most of 14 tried that pile up no residue. Over the last 20 of 200 more cycles the mean growth is 0.91 with that haste, and 0.11 without. It makes a bare adatom, which real growth may not need."}}, "r²SCAN+rVV10": {"outcomes": {"50 °C": "no growth of Mo3Si, with solid SiC favoured", "75 °C": "no growth of Mo3Si", "100 to 125 °C": "self-limited growth, off the film's composition, with solid SiC favoured", "150 to 200 °C": "no growth of Mo3Si, with solid SiC favoured", "225 to 250 °C": "self-limited growth, off the film's composition, with solid SiC favoured", "275 to 650 °C": "self-limited growth, off the film's composition, with solid C favoured; a dose converts or removes nearly all of the main solid within reach, so the amounts may depend on that assumed depth"}, "°C": [100, 150, 200, 250, 300, 350, 400], "Mo in a cycle": [0.2, 0.029, 0.12, 1.5, 24, 25, 24], "Si in a cycle": [0.4, 0.058, 0.25, 3.1, 49, 49, 49], "Mo from the precursor alone": [0, 0, 0.019, 0.025, 0, -0.0056, -0.05], "earlier_cycles_that_did_grow_where_the_last_doesn't,_if_ten_or_more": {"150 °C": 10}, "at_75_°C_where_the_cycles_give_no_growth": {"left_on_each_nm2": {"Si*": 16, "MoCl*": 5.0, "SiCl*": 0.54, "C2*": 0.27}, "most_limiting_step": "MoCl* → Mo* + Cl*, in the dose and purge of SiH3N(CH3)2. Its barrier on the bare face is 1.10 eV. Made ten times faster both ways, it raises the growth a few cycles later from 0.022 to 0.21, the most of 14 tried that pile up no residue. Over the last 20 of 200 more cycles the mean growth is 0.21 with that haste, and 0.022 without. It makes a bare adatom, which real growth may not need."}}, "optB88-vdW": {"outcomes": {"50 °C": "no growth of Mo3Si, with solid C favoured", "75 °C": "self-limited growth, off the film's composition, with solid C favoured", "100 °C": "self-limited growth, off the film's composition, with solid Si3N4 favoured", "125 °C": "no growth of Mo3Si, with solid SiC favoured", "150 °C": "self-limited growth, off the film's composition, with solid Si3N4 favoured", "175 °C": "self-limited growth, off the film's composition, with solid SiC favoured", "200 to 650 °C": "self-limited growth, off the film's composition, with solid C favoured; a dose converts or removes nearly all of the main solid within reach, so the amounts may depend on that assumed depth"}, "°C": [100, 150, 200, 250, 300, 350, 400], "Mo in a cycle": [2.8, 0.27, 12, 16, 20, 19, 18], "Si in a cycle": [5.6, 0.53, 24, 32, 40, 38, 36], "Mo from the precursor alone": [0, 0.012, 0.018, 0, 0, 0, -0.013], "earlier_cycles_that_did_grow_where_the_last_doesn't,_if_ten_or_more": {"125 °C": 15}, "where_the_layer_swings_from_cycle_to_cycle_so_that_the_last_ones'_mean_is_given": "75 °C", "at_50_°C_where_the_cycles_give_no_growth": {"left_on_each_nm2": {"MoCl*": 5.0, "SiClN(CH3)2*": 2.8, "SiCl2N(CH3)2*": 0.21, "MoCl2*": 0.14}, "most_limiting_step": "MoCl* → Mo* + Cl*, in the dose and purge of SiH3N(CH3)2. Its barrier on the bare face is 0.98 eV. Made ten times faster both ways, it raises the growth a few cycles later from 0.094 to 0.49, the most of 13 tried that pile up no residue. Over the last 20 of 200 more cycles the mean growth is 0.47 with that haste, and 0.094 without. It makes a bare adatom, which real growth may not need."}}, "RPBE": {"outcomes": {"50 °C": "no growth of Mo3Si, with solid Si3N4 favoured", "75 °C": "no growth of Mo3Si, with solid C favoured", "100 °C": "no growth of Mo3Si", "125 to 175 °C": "self-limited growth, off the film's composition", "200 to 450 °C": "self-limited growth, off the film's composition; a dose converts or removes nearly all of the main solid within reach, so the amounts may depend on that assumed depth", "475 to 650 °C": "etching; a dose converts or removes nearly all of the main solid within reach, so the amounts may depend on that assumed depth"}, "°C": [100, 150, 200, 250, 300, 350, 400], "Mo in a cycle": [0.056, 2.9, 7.0, 7.2, 7.3, 7.3, 6.5], "Si in a cycle": [0.11, 5.8, 14, 14, 15, 14, 13], "Mo from the precursor alone": [0, 0, 0, -0.008, -0.096, "etches all within reach", "etches all within reach"], "at_100_°C_where_the_cycles_give_no_growth": {"left_on_each_nm2": {"Si*": 7.5, "MoCl*": 5.2}, "most_limiting_step": "MoCl* → Mo* + Cl*, in the dose and purge of SiH3N(CH3)2. Its barrier on the bare face is 1.15 eV. Made ten times faster both ways, it raises the growth a few cycles later from 0.056 to 0.54, the most of 16 tried that pile up no residue. Over the last 20 of 200 more cycles the mean growth is 0.54 with that haste, and 0.056 without. It makes a bare adatom, which real growth may not need."}}, "rev-vdW-DF2, if every adsorbate crowds every other": {"50 to 75 °C": "no growth of Mo3Si", "100 °C": "self-limited growth, off the film's composition, with solid C favoured", "125 to 200 °C": "self-limited growth, off the film's composition", "225 to 650 °C": "self-limited growth, off the film's composition; a dose converts or removes nearly all of the main solid within reach, so the amounts may depend on that assumed depth"}, "rev-vdW-DF2, if a metal atom can join or leave the film with one halogen, as at a kink": {"50 to 650 °C": "self-limited growth, off the film's composition, with solid C favoured; a dose converts or removes nearly all of the main solid within reach, so the amounts may depend on that assumed depth"}}, "one_simulated_cycle": {"about": "Cycle 100 of rev-vdW-DF2's simulation at 275 °C, on each nm². Only the largest amounts are given.", "doses": [{"dose": "MoCl4", "gases_given_off_less_taken_up": {"MoCl4(g)": -23, "SiCl4(g)": 20, "SiCl2(g)": 5.8}, "left_after_its_purge": {"C2*": 6.5, "Cl*": 0.68, "SiCl3*": 0.13}, "change_in_solids": {"Mo(s)": 28, "MoSi2(s)": -5.0, "Mo3Si(s)": 0.049}}, {"dose": "SiH3N(CH3)2", "gases_given_off_less_taken_up": {"H2(g)": 150, "SiH3N(CH3)2(g)": -73, "CH3NCH2(g)": 67, "HCN(g)": 5.5, "C2H2(g)": 2.6, "SiCl2(g)": 0.51, "C2H4(g)": 0.16}, "left_after_its_purge": {"Si*": 16, "C2*": 6.5}, "change_in_solids": {"MoSi2(s)": 28, "Mo(s)": -28, "Mo3Si(s)": -0.049}}]}, "simulated_window_up_to_400_°C": {"rev-vdW-DF2": "none", "r²SCAN+rVV10": "none", "optB88-vdW": "none", "RPBE": "none", "agreement": "No functional has one.", "rev-vdW-DF2, if every adsorbate crowds every other": "none", "rev-vdW-DF2, if a metal atom can join or leave the film with one halogen, as at a kink": "none", "self-limited growth, without the window's other conditions": {"rev-vdW-DF2": "75 and 150 to 400 °C", "r²SCAN+rVV10": "100 to 125 and 225 to 400 °C", "optB88-vdW": "75 to 100 and 150 to 400 °C", "RPBE": "125 to 400 °C"}}}